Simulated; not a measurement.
{"conductor": "Ag (fcc)", "boundary": "Σ67 (337)[1-10] symmetric tilt boundary", "disorientation_deg": 60.5, "series": ["The resistance of grain boundaries in Ag (fcc): symmetric tilt about [1-10]", "The resistance of the Σ67 (337)[1-10] symmetric tilt boundary in cubic conductors"], "method": "Landauer transmission at zero bias between two semi-infinite perfect crystals, from plane-wave PAW DFT in our DFT code, in r²SCAN, PBEsol and LAK (the meta-GGA of Lebeda, Aschebrock and Kümmel), all on one structure. The junction's potential comes from a slab of 111 atoms, with about 15 Å or more of each crystal, k-points that span 38 Å or more, a Gaussian smearing of 0.1 eV and no search for lower electronic states. Each crystal's potential comes from a bulk run of its own. The plane waves fade out smoothly around 420 eV in r²SCAN, 330 eV in PBEsol and 570 eV in LAK. The conductance per area, G, is averaged over the electrons' energies at 300 K, with the atoms at rest, and is summed over 1,086 inequivalent k-points in r²SCAN, which the program refined. With G₁ and G₂ the perfect crystals' ballistic conductances, the specific resistance is 1/G − (1/G₁ + 1/G₂)/2, a formula that takes the arriving electrons' directions to be randomised. 1 fΩ m² is 10⁻¹⁵ Ω m². In r²SCAN, PBEsol and LAK we left out the program's second self-consistent run, at 300 K and on refined k-points.", "structure_found_by": "The clean boundary is flat, ordered and at 0 K. 9,970 trials on interatomic potentials, ranked by the learned potential PET-MAD, proposed its forms. r²SCAN relaxed the best in a periodic bicrystal, whose boundaries are about 14 Å apart, and this is the lowest that ended soundly, or the simplest that ties with it. It was then set between two perfect crystals at r²SCAN's lattice, which were held at the offset of that bicrystal's grains, and r²SCAN relaxed the 26 Å between them again, in a slab with about 7 Å or more of each.", "tests": "On 15 ordered grain boundaries in 11 conductors, 25 Å of each crystal in the slab changed the resistance by at most 0.5%. Relaxing a region about 10 Å thicker around each of those boundaries changed its resistance by at most 2%. As a second code, SIESTA with TBtrans repeated 200 of our smaller ordered boundaries in PBEsol, on the same structures and by the same formula. Of those, 95 had a guest, and 183 were drawn at random. It gave no result on 2 more. Our DFT code's whole resistance differed from SIESTA's by a median 1.3%, and by at most 20%.", "lab_check": "This method missed its lab check. As a share of what measured polycrystals show for each boundary crossed, which is itself uncertain by up to twofold, the median resistance of clean coincidence boundaries was about 90% in Al, 20% in Cu and 20% in Ni. Against less certain measurements it was about 50% in Au and 80% in Mo. Aluminium's coherent twin resisted 9 times as much as in its one measurement, in each of two programs. Earlier studies by this method missed too, as real boundaries in bulk metals resisted more than the calculated ones.", "doubts": ["Some of these results are doubtful; see the notes after them."], "results": {"r²SCAN": {"specific_resistance_fOhm_m2": 0.0861, "conductance_per_fOhm_m2": 0.8094, "perfect_crystal's_ballistic_conductance_per_fOhm_m2": 0.87, "percent_of_channels_reflected": 6.97, "program's_estimate_of_the_k_sum's_error_in_the_conductance_percent": 0.4}, "PBEsol": {"specific_resistance_fOhm_m2": 0.0936, "conductance_per_fOhm_m2": 0.8027, "perfect_crystal's_ballistic_conductance_per_fOhm_m2": 0.868, "percent_of_channels_reflected": 7.52, "program's_estimate_of_the_k_sum's_error_in_the_conductance_percent": 0.4}, "LAK": {"specific_resistance_fOhm_m2": 0.0867, "conductance_per_fOhm_m2": 0.809, "perfect_crystal's_ballistic_conductance_per_fOhm_m2": 0.87, "percent_of_channels_reflected": 7.01, "program's_estimate_of_the_k_sum's_error_in_the_conductance_percent": 0.4}}, "range_across_methods_as_percent_of_their_mean": 8.4, "resistivity_that_one_such_boundary_across_a_line_every_10_nm_would_add_uOhm_cm": {"r²SCAN": 0.861, "PBEsol": 0.936, "LAK": 0.867}, "copper_calculated_likewise": {"boundary": "Σ67 (337)[1-10] symmetric tilt boundary", "specific_resistance_fOhm_m2": {"r²SCAN": 0.0928, "PBEsol": 0.0922, "LAK": 0.096}, "this_boundary's_over_that": {"r²SCAN": 0.93, "PBEsol": 1.0, "LAK": 0.9}}, "the_boundary": {"about": "In r²SCAN, for the clean boundary in the periodic bicrystal. A bond joins atoms within 3.5 Å. An atom is disturbed if its neighbours lie, as a root mean square, over a tenth of the shortest bond from their places in either grain. The grains are distorted even in their middles, so the bicrystal's two boundaries interact. ", "lattice_constants_A": [4.105, 4.105, 4.105], "energy_J_m2": 0.375, "excess_volume_A3_per_A2": 0.19, "repeat's_area_A2": 34.5, "the_boundary's_plane_is": "no mirror or glide plane", "disturbed_atoms_per_nm2": 34.8, "net_bonds_missing_per_nm2": 5.8, "shortest_distances_A": {"bicrystal": {"Ag–Ag": 2.72}, "bulk": {"Ag–Ag": 2.9}}}, "its_electrons": {"method": "r²SCAN", "percent_reflected_at_0.15_eV_below_the_Fermi_level_at_it_and_0.15_eV_above": [5.7, 7.0, 8.4], "least_and_most_Bader_charge_e": {"between_the_crystals": {"Ag": [-0.01, 0.01]}, "in_the_lower_crystal": {"Ag": 0.0}}}, "structure": {"repeat_in_the_plane_A": [[2.9027, 0.0, 0.0], [-1.4514, 11.8798, 0.0]], "lower_crystal": {"fills_the_heights_below_A": 0.881, "vectors_A": [[-2.9027, 0.0, 0.0], [1.4514, -11.8798, 0.0], [-1.4514, 4.7874, 0.5015]], "atoms_A": [["Ag", 0.726, 0.477, 7.15]]}, "atoms_between_A": [["Ag", 2.177, 2.426, 1.138], ["Ag", 0.726, 7.217, 1.622], ["Ag", 0.726, 0.127, 2.147], ["Ag", 2.177, 4.909, 2.637], ["Ag", 0.726, 9.71, 3.143], ["Ag", 0.726, 2.608, 3.656], ["Ag", -0.726, 7.4, 4.118], ["Ag", 2.177, 0.318, 4.681], ["Ag", 0.726, 5.09, 5.144], ["Ag", -0.726, 9.898, 5.648], ["Ag", 2.177, 2.792, 6.178], ["Ag", 0.726, 7.578, 6.602], ["Ag", 0.726, 0.509, 7.229], ["Ag", 2.177, 5.266, 7.659], ["Ag", 0.726, 10.086, 8.141], ["Ag", 0.726, 2.978, 8.707], ["Ag", -0.726, 7.755, 9.065], ["Ag", 2.177, 0.713, 9.808], ["Ag", 0.726, 5.451, 10.191], ["Ag", -0.726, 10.279, 10.606], ["Ag", 2.177, 3.183, 11.231], ["Ag", 0.726, 7.944, 11.505], ["Ag", 0.726, 0.954, 12.457], ["Ag", 2.177, 5.649, 12.754], ["Ag", 0.726, 10.401, 13.03], ["Ag", 2.177, 2.993, 14.021], ["Ag", 0.726, 7.735, 14.219], ["Ag", 2.177, 0.457, 15.206], ["Ag", 0.726, 5.103, 15.29], ["Ag", -0.726, 9.915, 15.413], ["Ag", 0.726, 2.528, 16.587], ["Ag", -0.726, 7.239, 16.613], ["Ag", 0.726, 9.453, 17.757], ["Ag", 2.177, 4.667, 17.833], ["Ag", -0.726, 11.873, 17.895], ["Ag", 0.726, 6.861, 19.045], ["Ag", 2.177, 2.128, 19.172], ["Ag", -0.726, 9.135, 20.11], ["Ag", 0.726, 4.337, 20.363], ["Ag", 0.726, 11.515, 20.6], ["Ag", -0.726, 6.606, 21.499], ["Ag", 0.726, 1.847, 21.76], ["Ag", 0.726, 8.937, 22.5], ["Ag", 2.177, 4.111, 22.885], ["Ag", -0.726, 11.27, 23.251], ["Ag", 0.726, 6.421, 23.958], ["Ag", 2.177, 1.642, 24.334], ["Ag", -0.726, 8.762, 24.936], ["Ag", 0.726, 3.929, 25.398], ["Ag", 0.726, 11.072, 25.85], ["Ag", -0.726, 6.248, 26.424]], "upper_crystal": {"fills_the_heights_above_A": 26.65, "vectors_A": [[2.9027, 0.0, 0.0], [-1.4514, 11.8798, 0.0], [1.4514, -4.7874, 0.5015]], "atoms_A": [["Ag", 0.726, 11.403, 20.883]]}}, "notes_on_the_results": {"doubts": ["Few or none of the search's random starts led straight to this form, so a lower one may well exist.", "The bicrystal in which it was searched was distorted even in its grains' middles, so thicker grains may have another form.", "An atom moved by 0.3 Å in the last relaxation, so this form differs from the bicrystal's."]}, "run_times": ["r²SCAN relaxation between two leads, in our DFT code (79 atoms): 452 s on 32 vCPUs (AMD EPYC 9755).", "r²SCAN transmission in our DFT code (111 atoms): 116 s on one H100.", "PBEsol transmission in our DFT code (111 atoms): 112 s on one H100.", "LAK transmission in our DFT code (111 atoms): 190 s on one H100."]}